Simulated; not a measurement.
{"formula": "Mn2RhSe4", "space_group": "Cm", "property": "lattice thermal conductivity", "of": {"temperature_K": 300}, "method": {"name": "the phonons' Boltzmann equation with three-phonon, four-phonon and isotope scattering but none by electrons or spins, and wave-like tunnelling between branches, on forces from r²SCAN", "program": "The DFT code, phono3py 4.13 and FourPhonon 1.3, with our own scripts for the force constants", "known_error": "In our test on six metals, against the lattice's part in published calculations that have the electrons' scattering, three came within 15% and three were about 2 to 4 times too high, and four carbides and nitrides that we checked for their high values were 4 to 9 times too high."}, "notes": ["The crystal is taken as perfectly ordered, and any mixing of its elements on one kind of site, as in a solid solution, would usually lower the conductivity, and greatly if their masses differ widely.", "The conductivity is a mean over directions, for the perfect lattice as it is at 0 K, whether or not that survives to this temperature.", "The force constants were fitted to the forces in 100 randomly displaced supercells, without the long-range forces of Born charges, which need a gap.", "In r²SCAN the crystal has no gap, or one of under 0.1 eV. Heat that electrons carry, which is most of a good metal's, is left out, and so is their scattering of phonons. In our test, InAs, InSb and black phosphorus, whose calculated gaps are under 0.1 eV, came within 13% of their measured conductivities. Cu, TiC and θ-TaN came within 15% of the lattice's part in published calculations that have that scattering, but W was 4 times as high. Al was about 2 to 3.5 times as high as published even without it. TiN, HfN, TaC and NbC, which were checked for their high values, were 4 to 9 times as high as published lattice parts.", "The strongest bonds set the cubic forces' share, which says little of a loosely held atom.", "The carriers' medians are weighted by the heat that each mode carries, and that of the free path needn't be the product of the other two. These medians follow whichever modes still carry the heat, so more scattering can raise them.", "The carriers' speed along a direction is only its part that way, and the figures that name no direction are of the mean.", "Branches are counted from the lowest at each wavevector.", "The phonons' mesh has 1,530 wavevectors, and a listed mode's share of the heat is that of all its equivalent wavevectors together. The modes nearest Γ also stand for the longer waves that the mesh misses, so their shares, and those of the lowest frequencies, depend on the mesh.", "Tunnelling between branches is in the conductivity, and is left out of the shares of the heat and of the medians.", "An element's sites are numbered in the order in which the structure lists them.", "The heat capacity and the diffusivity too are the vibrations' alone.", "The supercells' electrons are smeared by 0.2 eV, which weakens any anomaly that comes from the Fermi surface.", "Wavevectors q are in the reciprocal axes of the conventional cell.", "The remaining notes are on the crystal's structure and ground state.", "Without a U, r²SCAN can turn an insulating sulfide or selenide with moments into a metal, as r²SCAN did GaV₄S₈ in our tests, though most such metals had no gap in HSE06 either.", "r²SCAN can give a metal moments that are too large, or that the real one lacks, and can choose the wrong order."], "caution": "Some of these results are doubtful; see the notes after them.", "structure": {"cell": {"a": 13.415, "b": 3.702, "c": 6.446, "beta": 118.46}, "sites": [["Mn", "2a", 0, 0, 0], ["Mn", "2a", 0.2555, 0, 0.2825], ["Rh", "2a", 0.5129, 0, 0.5495], ["Se", "2a", 0.1311, 0, 0.8099], ["Se", "2a", 0.3842, 0, 0.731], ["Se", "2a", 0.6193, 0, 0.3087], ["Se", "2a", 0.894, 0, 0.2593]], "relaxed_in": "r²SCAN", "starting_structure": "a calculated one from the Open Quantum Materials Database"}, "values": {"conductivity_W_per_m_K": 1.8, "conductivity_by_axis_W_per_m_K": {"a": 1.4, "b": 2.5, "c": 1.6}, "principal_conductivities_W_per_m_K": [1.2, 1.6, 2.5], "isotopically_pure_conductivity_W_per_m_K": 1.8, "conductivity_in_100_nm_grains_W_per_m_K": 1.4, "conductivity_by_axis_within_one_100_nm_grain_W_per_m_K": {"a": 1.1, "b": 2.1, "c": 1.2}, "frequency_below_which_heat_is_carried_in_100_nm_grains_cm-1": {"50%": 53, "90%": 110}, "percent_of_heat_by_the_lowest_three_branches_in_100_nm_grains": 76, "lattice_thermal_diffusivity_mm2_per_s": 0.89, "isochoric_heat_capacity_MJ_per_m3_K": 1.97, "heat_carriers": {"median_free_path_nm": 11, "median_speed_km_per_s": 1.9, "median_lifetime_ps": 5.7, "percent_of_heat_capacity_that_carries_half_the_heat": 1.6}, "heat_carriers_along_the_best_direction": {"median_speed_km_per_s": 1.5, "median_lifetime_ps": 4.6, "percent_of_heat_capacity_that_carries_half_the_heat": 1.8}, "heat_carriers_along_the_worst_direction": {"median_speed_km_per_s": 1.4, "median_lifetime_ps": 7.8, "percent_of_heat_capacity_that_carries_half_the_heat": 0.53}, "frequency_below_which_heat_is_carried_cm-1": {"50%": 48, "90%": 103}, "percent_of_heat_by_frequency_cm-1": {"0 to 20": 13, "20 to 40": 27, "40 to 60": 24, "60 to 80": 17, "80 to 100": 8, "100 to 120": 5, "120 to 140": 2, "over 140": 4}, "percent_of_heat_by_branch": {"1": 23, "2": 27, "3": 30, "4": 4, "5": 3, "6": 3, "7 to 21": 9}, "modes_that_carry_the_most_heat": [{"branch": 3, "at": "q = (0, 1/17, 0)", "equivalent_wavevectors": 2, "frequency_cm-1": 23, "speed_km_per_s": 4.2, "lifetime_ps": 38, "percent_of_heat": 2.7}, {"branch": 3, "at": "q = (1/5, 0, 0)", "equivalent_wavevectors": 2, "frequency_cm-1": 19, "speed_km_per_s": 3.4, "lifetime_ps": 49, "percent_of_heat": 2.4}, {"branch": 3, "at": "q = (1/5, 0, −1/9)", "equivalent_wavevectors": 2, "frequency_cm-1": 25, "speed_km_per_s": 3.9, "lifetime_ps": 27, "percent_of_heat": 1.9}, {"branch": 3, "at": "q = (1/5, 1/17, −1/9)", "equivalent_wavevectors": 4, "frequency_cm-1": 32, "speed_km_per_s": 3.8, "lifetime_ps": 15, "percent_of_heat": 1.7}, {"branch": 1, "at": "q = (1/5, 1/17, 0)", "equivalent_wavevectors": 4, "frequency_cm-1": 15, "speed_km_per_s": 1.9, "lifetime_ps": 58, "percent_of_heat": 1.6}, {"branch": 3, "at": "q = (0, 1/17, 1/9)", "equivalent_wavevectors": 4, "frequency_cm-1": 34, "speed_km_per_s": 3.9, "lifetime_ps": 12, "percent_of_heat": 1.4}, {"branch": 3, "at": "q = (0, 0, 1/9)", "equivalent_wavevectors": 2, "frequency_cm-1": 26, "speed_km_per_s": 3.8, "lifetime_ps": 19, "percent_of_heat": 1.3}, {"branch": 2, "at": "q = (1/5, 1/17, −1/9)", "equivalent_wavevectors": 4, "frequency_cm-1": 20, "speed_km_per_s": 2.3, "lifetime_ps": 27, "percent_of_heat": 1.1}], "heat_capacity_weighted_anharmonic_linewidth_percent_of_frequency": 2.8, "cubic_forces_at_classical_thermal_displacements_percent_of_harmonic": 21, "four_phonon_percent_of_heat_carrying_phonons_scattering": 5, "tunnelling_percent_of_conductivity": 9}, "ground_state": {"method": "r²SCAN", "program": "dft", "energy_above_hull_meV_per_atom": 67, "magnetic_order": "antiferromagnetic"}, "notes_on_the_results": {"notes": ["The direction of the lowest principal value lies 9° from the normal to b and c.", "The forces are those of the antiferromagnetic state that was calculated, at 0 K. Its spins then have less symmetry than the crystal, so the fit averages the force constants over their domains, and misses the harmonic forces by 2.3%. Heat that the spins carry is left out, and so is their scattering of phonons. That scattering would lower the lattice's part, above all where the spins are disordered.", "The conductivity would be 5% higher without four-phonon scattering, and 1% lower in the relaxation-time approximation.", "Our own correction for the longest sound waves, which phono3py's mesh samples poorly, gives 9% of the conductivity.", "The grains' walls are taken to scatter every phonon. The conductivity in grains includes 0.16 W/(m K) of tunnelling, which was calculated again with the walls' scattering added to the modes' widths. The values by axis within one grain include tunnelling.", "Tunnelling isn't calculated again for the mean values without four-phonon scattering and with one isotope of each element, but is held at 0.16 W/(m K).", "By the fitted force constants, the lowest optical mode at Γ is 82 cm⁻¹, moving the atoms mostly along b, with 59% of its kinetic energy on Se (45% on Se2) and 34% on Mn (28% on Mn1); and the lowest mode of the waves that double the cell, at the zone-boundary point q = (1, 0, 0), is 42 cm⁻¹, moving the atoms mostly along b, with 60% of its kinetic energy on Se (23% on Se2 and 17% on Se1), 25% on Rh and 16% on Mn (16% on Mn1). A mode can be low because its atoms are heavy, so these shares needn't show which atom is held most loosely.", "A separate calculation of its harmonic spectrum, by frozen waves, found no imaginary mode at its own wavevectors.", "The remaining notes are on the crystal's structure and ground state.", "In its magnetic order, a distortion strains the crystal by up to 0.5% and shifts atoms by up to 0.03 Å, which is averaged out in the structure that is given."]}, "run_times": {"this_property": ["Drawing of randomly displaced supercells: 2 s on 4 vCPUs (AMD EPYC).", "r²SCAN single point, 104 runs (spin-polarised): from 40 s (42 atoms, 18 k-points) to 3.5 min (70 atoms, 24 k-points) on 16 vCPUs, summing to 3.2 h.", "phono3py and FourPhonon, phonon Boltzmann transport with three-phonon scattering and randomly sampled four-phonon processes, after a fit of force constants to given forces (7 atoms, 1,530 three-phonon q-points): 5.8 min on 16 vCPUs (AMD EPYC).", "Together these used 52 vCPU-hours."]}}